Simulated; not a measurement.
{"formula": "CsPbMn2Cl8", "space_group": "P-3", "property": "relaxed structure and formation energy", "method": {"name": "r²SCAN+U+rVV10 (U = 1.7 eV on Mn)", "program": "dft", "known_error": "On oxides and halides with a U in our tests, it missed measured formation enthalpies by 0.03 eV per atom and volumes by 2% on average. Its competing phases and elements may have used any of our builds. Put on one zero, their energies agreed within 0.13 meV per atom in nine of ten, but about one magnetic run in fifty ended in another state."}, "notes": ["A learned potential took the relaxation's first steps, and DFT finished it. No distortion of lower symmetry was looked for, except any that an order of spins or orbitals brings, so the crystal may be unstable against one.", "The values with spin–orbit coupling rest on a further run, with no atom moved and the spins started along c. All the others leave it out. In our tests on four compounds of Pb, formation energies lay 0.12 eV per atom below measured enthalpies on average without the coupling, and 0.03 below with it.", "The hull is built from a list of measured and predicted phases of these elements, in the same method. Most of those were relaxed by a learned potential and then loosely by DFT, which in a few left the potential's cell as it was.", "The energies of the metals with a U, and of O₂, F₂ and Cl₂, each have a shift that is fitted to measured formation enthalpies.", "A label such as Cl1 counts that element's sites, in the structure's order.", "The formation energy is relative to bcc Cs, fcc Pb, Mn's fitted energy and Cl₂'s fitted energy.", "Our list of phases has no other structure of this formula, so none was compared.", "In our tests on five chlorides and bromides, the gap in r²SCAN with a U was up to 1.5 eV too narrow.", "r²SCAN+U+rVV10 can choose the wrong magnetic order, or give one to a crystal that really has none."], "caution": "Some of these results are doubtful; see the notes after them.", "values": {"formation_energy_eV_per_atom": -1.492, "energy_above_hull_meV_per_atom": 108, "band_gap_eV": 0.24, "gap_is_direct": false, "least_direct_gap_eV": 0.27, "density_g_per_cm3": 3.53, "volume_Å3_per_atom": 28.75, "magnetic_order": "ferromagnetic", "kind_of_order_is_decided_in_this_method": true, "net_moment_μB_per_formula_unit": 9.0, "formation_energy_with_spin_orbit_eV_per_atom": -1.468, "band_gap_with_spin_orbit_eV": 0.25, "dimensions_of_bonding": 3, "is_polar": false, "nearest_neighbours_Å": {"Mn–Cl": 2.28, "Pb–Cl": 2.74, "Cs–Cl": 3.75}, "neighbours": {"Cs": "12 Cl at 3.75 Å [CsCl₁₂ cuboctahedron]", "Pb": "6 Cl at 2.74 Å [PbCl₆ octahedron, angles 87 to 93°]", "Mn": "4 Cl (1 at 2.28 and 3 at 2.36 Å) [MnCl₄ tetrahedron]", "Cl1": "1 Mn at 2.28 Å and 3 Cs at 3.75 Å", "Cl2": "1 Mn at 2.36 Å, 1 Pb at 2.74 Å (Mn–Cl–Pb 121°) and 1 Cs at 3.75 Å"}, "lowest_mixture_of_other_formulas": [{"formula": "MnCl2", "space_group": "R-3m", "share_of_atoms": 0.375, "formation_energy_eV_per_atom": -1.635, "structure_is_from": "the Materials Project"}, {"formula": "Cs2MnCl6", "space_group": "Fm-3m", "share_of_atoms": 0.375, "formation_energy_eV_per_atom": -1.705, "structure_is_from": "the Materials Project"}, {"formula": "PbCl2", "space_group": "Pnma", "share_of_atoms": 0.25, "formation_energy_eV_per_atom": -1.389, "structure_is_from": "the Materials Project"}], "energy_above_that_mixture_meV_per_atom": 108}, "structure": {"cell": {"a": 6.492, "c": 9.451}, "sites": [["Cs", "1a", 0, 0, 0], ["Pb", "1b", 0, 0, 0.5], ["Mn", "2d", "1/3", "2/3", 0.2455], ["Cl", "2d", "1/3", "2/3", 0.0041], ["Cl", "6g", -0.0171, 0.3263, 0.3237]], "relaxed_in": "r²SCAN+U+rVV10 (U = 1.7 eV on Mn)", "before_relaxation": {"source": "a calculated one from the Alexandria database", "space_group": "P-3", "cell": {"a": 6.802, "c": 9.983}, "sites": [["Cs", "1a", 0, 0, 0], ["Pb", "1b", 0, 0, 0.5], ["Mn", "2d", "1/3", "2/3", 0.2553], ["Cl", "2d", "1/3", "2/3", 0.0321], ["Cl", "6g", 0.0108, 0.3369, 0.3194]]}}, "notes_on_the_results": {"notes": ["Through its 6 Cl, Pb shares corners with 6 Mn. Through its 4 Cl, Mn shares corners with 3 Pb. That count leaves out Cs.", "Occupations of the d shells' natural orbitals, out of 1 for each spin, with U = 1.7 eV on Mn: Mn, majority 1.00 × 2, 0.98 × 2, 0.97 and minority 0.09, 0.08 × 2, 0.04 × 2.", "The electrons with a U may settle in several states, and this is the lowest that a search found in this cell.", "The band gap is indirect, from a point near k = (0.67, −0.33, 0.4) to Γ. Both edges of the gap belong to the majority spin. The least direct gap within one spin lies at a point near k = (0.67, −0.33, 0.33). Here k is in the reciprocal axes of the conventional cell.", "Spin–orbit coupling changes the gap by at most a third, and on average narrows the direct gaps by under a third of the least one, so the bands are taken not to be inverted by it."]}, "run_times": {"relaxation_and_ground_state": ["The learned potential PET-OMat, first guess at the structure, which DFT may not use (12 atoms): 8 s on 4 vCPUs (Intel Xeon).", "r²SCAN+U+rVV10 single point, 6 runs (12 atoms, spin-polarised): from 9 s (18 k-points, light settings) to 21 s (36 k-points, light settings) on 4 vCPUs (Intel Xeon), summing to 1.7 min.", "r²SCAN+U+rVV10 single point, 10 runs (spin-polarised): from 10 s to 29 s (both of those: 24 atoms, 32 k-points, light settings) on 16 vCPUs, summing to 2.6 min.", "r²SCAN+U+rVV10 search for the lowest filling of the orbitals, 2 runs (12 atoms, 9 k-points, spin-polarised, light settings): 23 to 32 s each on 4 vCPUs (Intel Xeon).", "r²SCAN+U+rVV10 relaxation (12 atoms, 150 k-points, spin-polarised, 7 steps): 28 s on 16 vCPUs (Intel Xeon).", "r²SCAN+U+rVV10 single point with band energies, 3 runs (12 atoms, spin-polarised): from 6 s (36 k-points, bands at 18 k-points) to 74 s (150 k-points, bands at 91 k-points) on 16 vCPUs, summing to 89 s.", "r²SCAN+U+rVV10+SOC single point with band energies, 2 runs (12 atoms, 36 k-points): 20 s (bands at 18 k-points) and 27 s (with a search for the band edges over many further k-points) on 16 vCPUs (Intel Xeon).", "Together these used 96 vCPU-minutes."]}}